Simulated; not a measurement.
{"molecule": "Mn(O2CH)2", "what": "The cross section and rate for the ionisation of bis(formato)manganese by electrons, with its polarisability, in the gas", "formula": "C2H2MnO4", "ligands": {"O2CH": "formato"}, "about": "Each species is calculated as one molecule in vacuum, in its lowest form found. Molecules are chosen to fill series, and some have never been made.", "series": ["The ions of M(O2CH)2, in the gas", "The ions of MnX2, in the gas"], "method": {"structure": "The lowest form found of the neutral, a sextet, from starts that the learned potential OrbMol-v2 proposed. It was relaxed in ωB97X-D3(BJ), in PySCF.", "cross_section": "The binary-encounter-Bethe (BEB) model of Kim and Rudd (Phys. Rev. A 50, 3954), a formula with no fitted constant, on the binding and kinetic energies of Hartree–Fock orbitals from PySCF 2.15.1. Those are in def2-TZVP. The level with the largest share (92%) of the orbital that ωB97X-D3(BJ)'s ion lacks is moved to ωB97M-V's vertical ionisation energy, as is any that lies above that, and the others keep Hartree–Fock's energies, which are often too deep. The rates depend strongly on those levels, so they're rougher than the peak. It's the total over all the ions that a collision gives, but leaves out excitation followed by autoionisation. Orbitals of like energies are listed together. Atoms beyond Ne have that basis uncontracted, and SBKJC core potentials, after Huo and Kim (Chem. Phys. Lett. 319, 576). Ionisation from those cores is left out.", "on_G₀W₀'s_levels": "The same sum, on ωB97X-D3(BJ)'s orbitals in that basis, with their binding energies from PySCF's G₀W₀ (density-fitted, by analytic continuation), and with no level moved. Each estimates a band of the photoelectron spectrum, without spin–orbit coupling, though beyond about 20 eV a real band often breaks up into satellites. Levels that DFT puts deeper than 40 eV only keep DFT's energies, and are marked so. A level's make-up is Löwdin's, in the free atoms' orbitals. Each spin has levels of its own, which only roughly stand for the ion's multiplets.", "dipole_and_polarisability": "ωB97M-V without its VV10 term, in PySCF, with all electrons in x2c-TZVPPall and diffuse functions. The polarisability is the electronic part alone, from the dipole in small static fields."}, "checks_against_measurements": ["On 1 measured peak cross section of a transition metal's compound, BEB on Hartree–Fock's levels is off by 0.30 Å² (2.0%), but that is too few to judge. BEB on G₀W₀'s levels is off by 9.7%.", "The rates, and the cross sections away from the peak, aren't checked.", "On 23 measured first photoelectron bands of transition metals' compounds (mostly closed shells), G₀W₀ is off by a mean of 0.25 eV (2.6%) and at most 0.7 eV, which passes the limit of 5% that was set beforehand. Their deeper levels aren't checked.", "On 16 measured polarisabilities (of hydrides, halides, three metallocenes and OsO4), ωB97M-V is off by a mean of 0.31 Å³ (3.6%), which passes the limit of 6% that was set beforehand, as do its trends. It had no case like this one, so this counts as unchecked."], "doubts": ["Some of these results are doubtful; see the notes after them."], "vertical_ionisation_energy_eV": {"ωB97M-V": 10.47, "PBE0-D3(BJ)": 10.14, "r²SCAN-D4": 9.61, "B2GP-PLYP-D3(BJ)": 10.68, "CCSD(T)": 10.68}, "Hartree–Fock_orbitals_[binding_eV,kinetic_eV,electrons]": [[12.7, 87.2, 2, "moved to the ionisation energy"], [12.8, 62.3, 4], [13.4, 63.1, 4], [13.9, 59.9, 1], [14.0, 52.6, 1], [16.2, 99.5, 2], [16.6, 148.7, 1], [16.9, 46.1, 2], [17.4, 167.9, 2], [17.5, 69.0, 2], [18.2, 61.7, 2], [19.2, 100.5, 2], [19.4, 56.1, 3], [20.0, 72.1, 1], [22.9, 49.0, 4], [36.3, 77.3, 4], [39.5, 67.9, 4], [60.6, 91.6, 3], [75.2, 94.5, 3], [99.5, 50.1, 1], [111.7, 51.0, 1], [310.0, 436.1, 4], [559.6, 794.4, 8]], "BEB_cross_section_Å²": {"12 eV": 0.0907, "15 eV": 0.675, "20 eV": 2.37, "30 eV": 5.85, "50 eV": 9.46, "70 eV": 10.9, "100 eV": 11.4, "200 eV": 10.1, "500 eV": 6.57, "1000 eV": 4.15}, "its_peak": {"eV": 102, "Å²": 11.4}, "BEB_rate_coefficient_for_Maxwellian_electrons_m³_per_s": {"kT = 2 eV": {"value": 9.8e-17, "with_the_methods'_highest_and_lowest_ionisation_energies": [9.3e-17, 1.3e-16]}, "kT = 3 eV": {"value": 1e-15, "with_the_methods'_highest_and_lowest_ionisation_energies": [1e-15, 1.2e-15]}, "kT = 5 eV": {"value": 8.8e-15, "with_the_methods'_highest_and_lowest_ionisation_energies": [8.6e-15, 9.4e-15]}, "kT = 10 eV": {"value": 5.7e-14, "with_the_methods'_highest_and_lowest_ionisation_energies": [5.7e-14, 5.9e-14]}}, "on_G₀W₀'s_levels": {"G₀W₀_levels_[binding_eV,kinetic_eV,electrons,make-up]": [[10.7, 115.7, 2, "65% O 2p, 32% Mn 3d"], [11.6, 88.6, 1, "84% O 2p"], [11.8, 66.0, 5, "97% O 2p"], [11.9, 83.6, 1, "63% O 2p"], [12.1, 59.4, 1, "76% O 2p"], [12.2, 122.6, 1, "55% Mn 3d, 28% O 2p"], [12.9, 53.2, 1, "64% O 2p"], [13.4, 122.2, 2, "49% Mn 3d, 44% O 2p"], [13.5, 94.1, 1, "37% O 2p, 35% Mn 3d"], [13.6, 149.3, 2, "82% Mn 3d"], [15.8, 47.9, 4, "61% O 2p, 34% C 2p"], [16.5, 63.3, 2, "75% O 2p"], [16.8, 70.5, 2, "65% O 2p"], [17.4, 60.6, 4, "57% O 2p"], [20.6, 47.5, 4, "24% C 2p, 22% O 2p"], [30.8, 78.8, 4, "68% O 2s, 27% C 2p"], [33.8, 68.4, 4, "55% O 2s, 24% C 2s"], [55.8, 91.7, 3, "100% Mn 3p", "DFT's"], [62.4, 94.0, 3, "100% Mn 3p", "DFT's"], [88.6, 50.0, 1, "99% Mn 3s", "DFT's"], [94.8, 50.9, 1, "99% Mn 3s", "DFT's"], [283.4, 435.5, 4, "99% C 1s", "DFT's"], [523.3, 793.8, 8, "100% O 1s", "DFT's"]], "BEB_cross_section_Å²": {"12 eV": 0.0921, "15 eV": 1.08, "20 eV": 3.38, "30 eV": 7.37, "50 eV": 11.4, "70 eV": 12.8, "100 eV": 13.3, "200 eV": 11.7, "500 eV": 7.54, "1000 eV": 4.75}, "its_peak": {"eV": 98, "Å²": 13.3}, "BEB_rate_coefficient_for_Maxwellian_electrons_m³_per_s": {"kT = 2 eV": 1.5e-16, "kT = 3 eV": 1.5e-15, "kT = 5 eV": 1.2e-14, "kT = 10 eV": 7.3e-14}, "agreement": "Its first level, at 10.72 eV, is 2% above ωB97M-V's vertical ionisation energy. Its peak is 17% above that on Hartree–Fock's levels, and its rate at kT = 3 eV is 46% above theirs."}, "in_ωB97M-V": {"dipole_moment_D": 0.01, "mean_polarisability_Å³": 8.44}, "atoms_in_ωB97X-D3(BJ)_Å": "Mn 0.000 0.000 0.000; O 0.749 -1.911 0.507; C 0.144 -2.370 -0.502; O -0.535 -1.615 -1.254; H 0.209 -3.442 -0.730; O 0.786 1.949 -0.234; C -0.143 2.367 0.513; O -0.999 1.574 0.996; H -0.206 3.438 0.747", "notes_on_the_results": {"doubts": ["In the reference determinant of CCSD(T), Mn(O2CH)2⁺ at the neutral's structure is a mixture of spins (⟨S²⟩ is 6.62, against 6.00 for a pure quintet), which makes CCSD(T) and B2GP-PLYP-D3(BJ) less sure."]}, "run_times": ["ωB97X-D3(BJ) relaxations of a neutral species, with its vibrations, and its single points in four functionals and with spin–orbit coupling, and its ions at that structure, its Hartree–Fock orbitals and its dipole in small fields, in PySCF (9 atoms): 1,126 s on 8 vCPUs (AMD EPYC).", "ωB97X-D3(BJ) single points of a neutral and its cation, with the neutral's Hartree–Fock orbitals and G0W0 levels, in PySCF (9 atoms): 236 s on 4 vCPUs (AMD EPYC)."]}